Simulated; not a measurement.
{"formula": "In3GaSb4", "space_group": "P-43m", "property": "surface energy and band edges", "of": {"face": "(2 1 0)", "terminations": ["half a plane of Sb, with 2 In at 0.64 Å beneath it as cut", "half a plane of Sb, with Sb at 0.10 Å and InGa at 0.80 Å beneath it as cut"]}, "method": {"name": "r²SCAN+rVV10 on a slab, with HSE06 for the band edges that are marked so", "program": "dft", "known_error": "We haven't tested such a face's values against measurement."}, "notes": ["The cut leaves half of one plane on each side, and a face that ends in a whole plane can have very different values.", "The cut breaks 7.1 In–Sb (2.81 Å) and 1.6 Ga–Sb (2.68 Å) bonds per nm², for the two new faces together.", "The slab's two sides differ, so its energy and stress are their means, and any pair of numbers is in the order of the terminations.", "The slab is bare and stoichiometric. A learned potential (PET-OMat) chose its cut and starting positions, from which r²SCAN+rVV10 relaxed it, with its middle held. A reconstruction may have been missed.", "The remaining notes are on the crystal's structure and ground state.", "With spin–orbit coupling a gap in r²SCAN+rVV10 is usually too narrow, so it needn't be nearer the real one than the gap without."], "caution": "Some of these results are doubtful; see the notes after them.", "values": {"mean_surface_energy_J_per_m2": 0.74, "ionisation_energy_eV": null, "electron_affinity_eV": null, "mean_tensile_surface_stress_averaged_over_directions_N_per_m": 1.0, "outer_atoms_move_out_from_slab_middle_A": [{"Sb": -0.12}, {"Sb": -0.15}]}, "structure": {"cell": {"a": 6.418}, "sites": [["In", "3c", 0, 0.5, 0.5], ["Ga", "1a", 0, 0, 0], ["Sb", "4e", 0.2409, 0.2409, 0.2409]], "relaxed_in": "r²SCAN+rVV10", "starting_structure": "an ordered model of a disordered alloy, made by putting other elements into a structure from the Materials Project or the Crystallography Open Database and relaxing it with the learned potential PET-OMat", "slab": {"atoms": 96, "thickness_A": 17.2, "surface_cell": {"a": 12.84, "b": 14.35, "gamma": 90.0}}}, "ground_state": {"method": "r²SCAN+rVV10", "program": "dft", "energy_above_hull_meV_per_atom": 12, "magnetic_order": "none"}, "notes_on_the_results": {"notes": ["Once relaxed, the slab seems to have an electric field inside, which tilts its levels from one face to the other. So its levels are unreliable, and aren't given as values.", "Relaxing forms new In–In bonds of 2.94 Å.", "It moves In atoms by up to 1.7 Å, so the values are of a face that has rearranged, and may no longer end as it was cut.", "The values leave out spin–orbit coupling, which takes the crystal's gap from 0.11 to 0.00 eV, and can move both band edges. If it inverts the bands, the real face may have states that cross the gap.", "Another cut of this face gives 0.69 J/m², as the mean of its two sides.", "Another cut of this face gives 0.77 J/m².", "The remaining notes are on the crystal's structure and ground state.", "Another structure of this formula, one from Alexandria in space group I-42m, lies 7 meV per atom below the crystal.", "In r²SCAN+rVV10, a gap as narrow as this crystal's is often half the real one, or less."]}, "run_times": {"this_property": ["The learned potential PET-OMat, first guess at the structure, which DFT may not use (8 atoms): 9 s on 4 vCPUs (Intel Xeon).", "The learned potential PET-OMat, screening and relaxations of candidate slabs, 3 runs (at most 128 atoms): from 61 s (1 face) to 3.0 min (9 faces) on 16 vCPUs, summing to 5.1 min.", "r²SCAN+rVV10 single point, 18 runs: from 18 s (24 atoms, 25 k-points, cell with vacuum) to 8.3 min (96 atoms, 20 k-points, cell with vacuum) on 16 vCPUs, summing to 38 min.", "r²SCAN+rVV10 single point, 8 runs: from 13 s (8 atoms, 150 k-points) to 2.4 min (8 atoms, 828 k-points) on 4 vCPUs, summing to 5.2 min.", "r²SCAN+rVV10 relaxation in a fixed cell, 11 runs (cell with vacuum): from 14 s (16 atoms, 16 k-points, 4 steps) to 8.0 min (96 atoms, 9 k-points, 7 steps) on 16 vCPUs (AMD EPYC), summing to 26 min.", "r²SCAN+rVV10 single point with band energies, 5 runs (cell with vacuum): from 25 s (24 atoms, 25 k-points, bands at 11 k-points) to 12 min (96 atoms, 20 k-points, bands at 14 k-points) on 16 vCPUs (AMD EPYC), summing to 22 min.", "r²SCAN+rVV10 single point with band energies, 2 runs (8 atoms, bands at 1 k-point): 8 s (54 k-points) and 9 s (5×5×5 k-mesh) on 4 vCPUs (AMD EPYC).", "HSE06 single point with band energies, 2 runs (8 atoms, 54 k-points): 28 s (bands at 1 k-point) and 35 s (bands at 2 k-points) on 16 vCPUs (AMD EPYC).", "HSE06 single point, 3 runs (cell with vacuum): from 2.1 min (16 atoms, 9 k-points) to 33 min (32 atoms, 6 k-points) on 16 vCPUs (AMD EPYC), summing to 40 min.", "HSE06 single point, 2 runs (64 atoms, 4 k-points, cell with vacuum): 83 min to 3.3 h each on 32 vCPUs.", "Together these used 186 vCPU-hours.", "These runs were for 5 cuts of its faces together."]}}